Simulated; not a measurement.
{"formula": "K3AuI", "space_group": "P2_1/m", "property": "electric field gradients and quadrupole couplings", "method": {"name": "r²SCAN+rVV10", "program": "dft", "known_error": "These runs use's own PAW data, which differ from the ground state's."}, "notes": ["The gradients are for atoms at rest. Vzz is the tensor's principal value of largest size. A coupling is the size of eQVzz/h, for the isotope's tabulated quadrupole moment Q (Stone, IAEA, INDC(NDS)-0833, 2021). A site's number counts its element's sites in the structure's order.", "Spin–orbit coupling is left out, which can move the gradients at and beside Au and I. In our tests it moved some heavy elements' by next to nothing, and Bi's in Bi₂Se₃ by over half."], "values": {"sites": {"K1": {"Vzz_1e21_V_per_m2": -1.63, "asymmetry": 0.61, "isotope": "39K", "quadrupole_coupling_size_MHz": 2.37, "highest_NQR_line_MHz": 1.26}, "K2": {"Vzz_1e21_V_per_m2": 1.79, "asymmetry": 0.69, "isotope": "39K", "quadrupole_coupling_size_MHz": 2.61, "highest_NQR_line_MHz": 1.4}, "K3": {"Vzz_1e21_V_per_m2": 1.04, "asymmetry": 0.73, "isotope": "39K", "quadrupole_coupling_size_MHz": 1.51, "highest_NQR_line_MHz": 0.82}, "Au": {"Vzz_1e21_V_per_m2": 15.4, "asymmetry": 0.49, "Vzz_axis": "at 87° to its shortest bond (to Au)", "isotope": "197Au", "quadrupole_coupling_size_MHz": 203, "highest_NQR_line_MHz": 106}, "I": {"Vzz_1e21_V_per_m2": 5.56, "asymmetry": 0.14, "isotope": "127I", "quadrupole_coupling_size_MHz": 92.4, "highest_NQR_line_MHz": 27.6}}}, "structure": {"cell": {"a": 9.599, "b": 4.64, "c": 9.392, "beta": 103.54}, "sites": [["K", "2e", 0.0745, 0.25, 0.228], ["K", "2e", 0.5758, 0.25, 0.8097], ["K", "2e", 0.7494, 0.25, 0.401], ["Au", "2e", 0.4192, 0.25, 0.4412], ["I", "2e", 0.2273, 0.25, 0.9162]], "relaxed_in": "r²SCAN+rVV10", "starting_structure": "a calculated one from the Alexandria database"}, "ground_state": {"method": "r²SCAN+rVV10", "program": "dft", "energy_above_hull_meV_per_atom": 66, "magnetic_order": "none"}, "notes_on_the_results": {"notes": ["By Löwdin's projections in the DFT code, Au's d orbitals hold 9.90 electrons, and dxy + dx²−y² − (dxz + dyz)/2 − dz² is −0.01, with z along the axis of Vzz. These counts move charge from anions to cations, so they compare only between sites with like neighbours, and to about 0.03 electron. A positive imbalance makes Vzz more positive, but uneven p orbitals, which aren't counted, often outweigh it.", "The gradient at Au is less sure than the known error says. Those of linear gold(I) were 11 to 38% too small, and those of square-planar gold(III) up to 1.9 mm/s off, most of all where the measured one is near zero.", "At K1, K2, K3 and I, a coarser mesh of k-points may change the gradient by up to a quarter, or by 0.04 × 10²¹ V/m² where it is small."]}, "run_times": {"this_property": ["r²SCAN+rVV10 single point with electric field gradients (10 atoms, 980 k-points): 45 s on 16 vCPUs (Intel Xeon).", "r²SCAN+rVV10 single point with electric field gradients on a coarser k-mesh as a check (10 atoms, 480 k-points): 3.0 min on 4 vCPUs (Intel Xeon).", "r²SCAN+rVV10 single point (10 atoms, 240 k-points): 29 s on 16 vCPUs (Intel Xeon).", "Together these used 32 vCPU-minutes."]}}